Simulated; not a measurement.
{"kind": "a ferroelectric domain wall's energy and its barrier to moving", "material": "CdS", "phase": "wurtzite (P6₃mc), whose non-polar parent has flat hexagonal layers. That phase is assumed, and needn't be the stable one, nor switch in practice", "condition": "a bulk crystal strained across its polar axis, by −3% in both directions, with c relaxed, as in a film", "wall": "180° wall on (10-10), the zigzag inversion boundary IDB*", "method": "Plane-wave PAW DFT at 0 K, with no applied field and no zero-point energy, in our DFT code, whose builds are named with the runs below. The main method is r²SCAN+rVV10, on whose forces the structures were relaxed. The periodic cell has 36 sites and two walls, and is 31 Å long. Its first two vectors are the single domain's, and its third was free, under that domain's own stress, so that the energies are enthalpies. The two domains were joined at a plane and relaxed, from 3 starts. The learned potential PET-MAD then relaxed 15 shaken or shifted copies of one wall, and found no other low form that passed our tests. The step is a climbing elastic band of 7 images, on which one wall moves by 3.48 Å to its next like place, everywhere at once. PET-MAD relaxed 4 starting paths, and DFT 1 of them, with steps that the potential proposed. All that was done again in r²SCAN and PBEsol, each from its own relaxed crystal. The values in LDA and HSE06 are single points on the main method's structures, stretched to each one's own lattice, which tend to agree better than separate relaxations would. Our DFT code's energies are on a 3×5×1 k-mesh through Γ, where the relaxations had it shifted, at a cutoff of 390 eV (300 in HSE06). Its search for lower electronic states was on for each of those points, which were closed shells, without spin. A real wall moves far more easily, by small nuclei and with the help of heat.", "numerical_checks": "In a few early wurtzites and PbTiO₃, VASP's wall energies and barriers on the same structures lay within 3% of these. In 19 walls a search three times as wide changed no energy by over 0.1%, and lowered no barrier by over 3.4 mJ/m² (7%). In short cells of 17 wurtzites and PbTiO₃ the RPA's wall energies lay 3 to 14% over r²SCAN's, and its barriers within 9%. In AgI, CuI and CuBr its energies were 25 to 290% higher, and its barriers up to 41%. In nine fluorites its energies lay within 3%, but for the Pbca wall's, which were about 10 mJ/m² (35 to 71%) lower, and its barriers were up to 54% higher. In longer cells GaN's values moved by under 1%, and the energy and barrier of PbTiO₃'s 90° wall by 1.5 and 11%.", "series": ["The 180° wall on (10-10), the zigzag inversion boundary IDB*, in bulk CdS that is strained across its polar axis, changing the biaxial strain"], "lab_check": "No measured barrier or binding energy was found, nor any directly measured wall energy, so those are unchecked. The main method met five of six marks on walls' structure and gap, which were set beforehand. At GaN's (10-10) wall one domain's Ga layers lie 7.5 pm along c from the other's N layers, against a measured 8 ± 1 (7% less), and the wall expands by 4.7 pm, against 0 ± 4, which is the miss (1.7% of the planes' spacing; Labat et al., doi:10.1021/acsnano.5b03857). That plane is lower than (11-20), as is seen. The gap there is unchanged within 0.4%, where luminescence suggests a fall of 0.55% (arXiv:1607.04036). That met its mark only barely, so small changes of a gap shouldn't be trusted. In GaN with 31% Sc, the steps between facing columns are 2% larger for the metals, and 15% smaller for N, than those imaged in a film that its authors modelled at that share (arXiv:2312.08645).", "wall_energy_mJ_per_m2": {"r²SCAN+rVV10": 147.0, "r²SCAN": 129.0, "PBEsol": 126.6, "LDA": 150.6, "HSE06": 117.0}, "barrier_to_one_step_mJ_per_m2": {"r²SCAN+rVV10": 246.3, "r²SCAN": 236.7, "PBEsol": 252.9, "LDA": 277.6, "HSE06": 232.3}, "agreement": "The methods agree on the sign of the wall's energy, and span 22% of the largest value. The methods agree on the sign of the barrier, and span 16% of the largest value.", "frame": "The wall lies in the xy plane, with the domain A above it and B below, and a step moves it upwards, so that B grows. From the non-polar parent, A's cations are shifted against its anions towards +x, and B's towards −x, and at a 90° wall both towards +z as well. A row is a line of atoms along x.", "in_r²SCAN+rVV10": {"single_domain": {"lattice_Å": {"a": 4.019, "c": 6.937}, "tensile_stress_GPa": {"a": -2.8, "c": 0.0}, "change_of_polarisation_as_the_wall_passes_by_Berry_phases_µC_per_cm2": 119.0}, "expansion_across_the_wall_pm": 11, "offset_of_A's_cation_lattice_from_B's_along_x_and_y_pm": [121, 0], "rows_across_the_wall": {"columns": "element, height above the wall (Å), shift along x (Å) from the middle of its three anions in the basal plane and the two along c", "rows": ["Cd -5.8 -0.952", "Cd -4.6 -0.966", "Cd -2.3 -0.941", "Cd -1.2 -0.809", "Cd 1.2 0.809", "Cd 2.3 0.940", "Cd 4.6 0.967", "Cd 5.8 0.951", "Cd 8.1 0.955"]}, "bonds_and_charges": {"about": "An ion's neighbours are the counter-ions within 1.27 times the mean of its three shortest bonds.", "in_a_domain": {"Cd": {"ions_by_number_of_neighbours": {"4": 2}, "shortest_mean_longest_bond_Å": [2.508, 2.51, 2.514], "least_and_most_Bader_charge": [0.93, 0.93]}, "S": {"least_and_most_Bader_charge": [-0.93, -0.93]}}, "within_2.9_Å_of_the_wall": {"Cd": {"ions_by_number_of_neighbours": {"4": 4}, "shortest_mean_longest_bond_Å": [2.485, 2.505, 2.548], "least_and_most_Bader_charge": [0.93, 0.94]}, "S": {"least_and_most_Bader_charge": [-0.94, -0.93]}}, "the_same_at_the_top_of_the_step": {"Cd": {"ions_by_number_of_neighbours": {"3": 1, "4": 2}, "shortest_mean_longest_bond_Å": [2.44, 2.488, 2.615], "least_and_most_Bader_charge": [0.93, 0.94]}, "S": {"least_and_most_Bader_charge": [-1.0, -0.92]}}}, "step": {"wall's_area_in_the_cell_Å2": 27.9, "images'_energies_meV": [0, 71, 320, 429, 321, 428, 326, 82, 0], "share_of_the_step's_dipole_by_formal_charges": [0.0, 0.05, 0.18, 0.31, 0.5, 0.69, 0.81, 0.94, 1.0], "furthest_move": "Cd, by 1.17 Å", "order": "The cell's 2 moving rows go one after another.", "field_that_would_tilt_every_image_below_the_start_to_first_order_MV_per_cm": 24.0}}, "in_r²SCAN": {"lattice_Å": {"a": 4.038, "c": 6.96}, "tensile_stress_GPa": {"a": -2.9, "c": 0.0}, "change_of_polarisation_as_the_wall_passes_by_Berry_phases_µC_per_cm2": 117.2}, "in_PBEsol": {"lattice_Å": {"a": 4.001, "c": 6.902}, "tensile_stress_GPa": {"a": -2.9, "c": 0.0}, "change_of_polarisation_as_the_wall_passes_by_Berry_phases_µC_per_cm2": 119.2}, "band_edges": {"about": "On the k-mesh, with the potentials lined up in the middles of the domains.", "r²SCAN+rVV10": {"gap_of_a_single_domain_eV": 1.514, "gap_of_the_cell_with_walls_eV": 1.544, "shifts_of_its_valence_and_conduction_edges_eV": [0.02, 0.05]}, "HSE06": {"gap_of_a_single_domain_eV": 2.107, "gap_of_the_cell_with_walls_eV": 2.142, "shifts_of_its_valence_and_conduction_edges_eV": [0.02, 0.05]}}, "structure_in_r²SCAN+rVV10": {"about": "The atoms within 5.5 Å of the plane where the domains were joined, in Å.", "cell": [[6.937, 0.0, 0.0], [0.0, 4.019, 0.0], [0.0, 2.011, 31.549]], "atoms": ["Cd 2.838 -0.001 -4.730", "S 0.329 -0.001 -4.651", "Cd -0.608 0.000 -2.311", "S 3.823 0.000 -2.413", "Cd 2.858 2.009 -1.315", "S 0.313 2.009 -1.177", "Cd 0.580 2.010 1.333", "S 3.124 2.011 1.196", "Cd 4.044 4.020 2.332", "S -0.386 4.020 2.429", "Cd 0.599 4.020 4.745", "S 3.108 4.020 4.673"]}, "run_times": ["r²SCAN+rVV10 relaxation of the unit cell in our DFT code, with starts or steps proposed by the learned potential PET-MAD, and its Berry phases, 2 runs (4 atoms): 56 to 83 s each on 8 vCPUs (Intel Xeon).", "r²SCAN+rVV10 relaxations and elastic bands of a clean wall in our DFT code, with starts or steps proposed by the learned potential PET-MAD (36 atoms): 279 s on 16 vCPUs (Intel Xeon).", "r²SCAN+rVV10 single points in our DFT code, with a search for lower electronic states (36 atoms): 97 s on 16 vCPUs (Intel Xeon).", "LDA relaxation of the unit cell in our DFT code, with starts or steps proposed by the learned potential PET-MAD, and its Berry phases, 2 runs (4 atoms): 25 to 42 s each on 8 vCPUs (AMD EPYC).", "LDA single points in our DFT code, with a search for lower electronic states (36 atoms): 25 s on 16 vCPUs (Intel Xeon).", "HSE06 relaxation of the unit cell in our DFT code, with starts or steps proposed by the learned potential PET-MAD, 2 runs (4 atoms): 26 to 45 s each on 8 vCPUs (AMD EPYC, Intel Xeon).", "HSE06 single points in our DFT code, with a search for lower electronic states (36 atoms): 700 s on 16 vCPUs (Intel Xeon 6975P-C).", "r²SCAN relaxation of the unit cell in our DFT code, with starts or steps proposed by the learned potential PET-MAD, and its Berry phases, 2 runs (4 atoms): 27 to 82 s each on 8 vCPUs (AMD EPYC, Intel Xeon).", "r²SCAN relaxations and elastic bands of a clean wall in our DFT code, with starts or steps proposed by the learned potential PET-MAD (36 atoms): 759 s on 16 vCPUs (Intel Xeon).", "r²SCAN single points in our DFT code, with a search for lower electronic states (36 atoms): 41 s on 16 vCPUs (Intel Xeon).", "PBEsol relaxation of the unit cell in our DFT code, with starts or steps proposed by the learned potential PET-MAD, and its Berry phases, 2 runs (4 atoms): 18 to 55 s each on 8 vCPUs (AMD EPYC, Intel Xeon).", "PBEsol relaxations and elastic bands of a clean wall in our DFT code, with starts or steps proposed by the learned potential PET-MAD (36 atoms): 203 s on 16 vCPUs (AMD EPYC).", "PBEsol single points in our DFT code, with a search for lower electronic states (36 atoms): 66 s on 16 vCPUs (Intel Xeon)."]}